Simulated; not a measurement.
{"formula": "YFe2B2", "space_group": "P-1", "property": "plasma frequency and Fermi velocity", "method": {"name": "r²SCAN", "program": "The DFT code and BoltzTraP2 26.3.1", "known_error": "In our tests on 28 metals, its plasma frequencies missed the measured ones by 13% in the median and were mostly too high, most of all in the magnets Fe and FeSn, at 1.7 and 2.6 times the measured."}, "notes": ["BoltzTraP2 interpolated the bands from 3592 irreducible k-points. The sums over the Fermi surface are at 300 K, without spin–orbit coupling. The plasma frequency is Drude's, unscreened. All electrons are taken to have one mean free path λ, which isn't calculated. Correlations that make electrons heavier are left out.", "These are the figures of the magnetic order that is given, and can change much with that order.", "The remaining notes are on the crystal's structure and ground state.", "r²SCAN puts the magnetic metals Cr, Fe and Co too low in energy beside many of their compounds, so one that has been made can seem unstable, most of all where that element is among its competing phases.", "r²SCAN can give a metal moments that are too large, or that the real one lacks, and can choose the wrong order."], "caution": "The crystal's structure or ground state is in some doubt; see the notes after the results.", "values": {"plasma_frequency_eV": 1.66, "rms_fermi_velocity_1e5_m_per_s": 1.65, "resistivity_times_mean_free_path_1e-16_ohm_m2": 31.4, "lowest_plasma_frequency_eV": 1.43, "highest_plasma_frequency_eV": 1.84, "resistivity_times_mean_free_path_along_best_axis_1e-16_ohm_m2": 26.0, "resistivity_times_mean_free_path_along_worst_axis_1e-16_ohm_m2": 40.9}, "structure": {"cell": {"a": 4.833, "b": 5.19, "c": 5.886, "alpha": 101.65, "beta": 104.94, "gamma": 112.27}, "sites": [["Y", "2i", 0.1572, 0.4256, 0.2711], ["Fe", "2i", 0.1551, 0.1665, 0.7414], ["Fe", "2i", 0.4261, 0.0041, 0.1722], ["B", "2i", 0.3204, 0.0116, 0.4873], ["B", "2i", 0.4246, 0.616, 0.9451]], "relaxed_in": "r²SCAN", "starting_structure": "a guess, made by putting other elements into another crystal's structure, and relaxing or resizing it with learned potentials"}, "ground_state": {"method": "r²SCAN", "program": "dft", "energy_above_hull_meV_per_atom": 61, "magnetic_order": "antiferromagnetic"}, "notes_on_the_results": {"notes": ["The plasma frequency is 1.84 eV at 22° from [111], 1.70 at 8° from a and 1.43 at 5° from [01−1], with a root mean square of 1.66. On their own k-mesh, these sums have 0.48 states per eV and atom at the Fermi level.", "The resistivity times λ is 26.0 × 10⁻¹⁶ Ω m² at 13° from [111], 30.5 along a and 40.9 at 6° from [01−1], with a harmonic mean of 31.4.", "The remaining notes are on the crystal's structure and ground state.", "The crystal's relaxation began in space group C2/c with 10 atoms in the primitive cell, and didn't keep that symmetry.", "Another structure of this formula, a measured one (COD 1510693) in space group I4/mmm, lies 13 meV per atom below the crystal.", "Against the structure on which the magnetic orders were first compared, the lowest one's relaxation strains the crystal by up to 5.8% and shifts atoms by up to 0.33 Å."]}, "run_times": {"this_property": ["r²SCAN single point with band energies, 16 runs (20 atoms, 350 k-points, spin-polarised): from 47 s (bands at 449 k-points) to 2.2 min (bands at 463 k-points) on 16 vCPUs, summing to 22 min.", "BoltzTraP2, band interpolation and Boltzmann transport, 3 runs (20 atoms): from 4 s (12 bands, 169 irreducible k-points) to 8 s (12 bands, 1,236 irreducible k-points) on 4 vCPUs (Intel Xeon), summing to 17 s.", "BoltzTraP2, band interpolation and Boltzmann transport (20 atoms, 12 bands, 3,592 irreducible k-points): 68 s on 32 vCPUs (AMD EPYC).", "Together these used 6.4 vCPU-hours."]}}